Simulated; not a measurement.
{"formula": "BaSrLaBiO6", "space_group": "Pc", "property": "spin–orbit splittings at the band edges", "method": {"name": "r²SCAN with spin–orbit coupling", "program": "dft", "known_error": "In our tests on 11 semiconductors with no atom heavier than tellurium, r²SCAN's split-off energies were typically 5% under the measured ones (in Carrier and Wei, arXiv:cond-mat/0403409), while its gaps are usually too narrow, and its spin splittings have had only one test against measurement (Sakano et al., arXiv:1205.3005)."}, "notes": ["The bands, and so the gap, were made self-consistent with spin–orbit coupling, with no atom moved.", "Coordinates of k are in the reciprocal axes of the conventional cell.", "The remaining notes are on the crystal's structure and ground state.", "The gap in r²SCAN is typically 20 to 30% too narrow, by our tests."], "values": {"r²SCAN_gap_without_the_coupling_eV": 2.74, "r²SCAN_gap_with_the_coupling_eV": 2.77, "valence_top_at": "zone-boundary point k = (0.5, 0, 0)", "conduction_bottom_at": "Γ", "valence_spin_splitting_meV": 0, "valence_spin_splitting_coefficient_α_eV_Å": 0.08, "conduction_spin_splitting_meV": 0, "conduction_spin_splitting_coefficient_α_eV_Å": 0.06}, "structure": {"cell": {"a": 6.045, "b": 6.257, "c": 10.532, "beta": 124.62}, "sites": [["Ba", "2a", 0, 0.2166, 0], ["Sr", "2a", 0.2602, 0.2383, 0.7494], ["La", "2a", 0.5291, 0.3094, 0.4981], ["Bi", "2a", 0.7621, 0.2486, 0.2526], ["O", "2a", 0.1256, 0.2111, 0.4774], ["O", "2a", 0.4427, 0.3119, 0.0219], ["O", "2a", 0.5385, 0.0762, 0.3159], ["O", "2a", 0.6251, 0.4918, 0.8207], ["O", "2a", 0.8494, 0.0417, 0.6842], ["O", "2a", 0.9787, 0.456, 0.2049]], "relaxed_in": "r²SCAN", "starting_structure": "a calculated one from the Alexandria database"}, "ground_state": {"method": "r²SCAN", "program": "dft", "energy_above_hull_meV_per_atom": 24, "magnetic_order": "none"}, "notes_on_the_results": {"notes": ["Without the coupling, neither edge is a threefold level that lies clear of the other bands, so no split-off energy is given.", "Spins at the valence edge: the band's two branches lie within 1 meV of each other. Near the zone-boundary point k = (0.5, 0, 0) they part by 2αk, with a linear coefficient α of 0.08 eV Å along [0 1 0] and next to nothing across it. The spins keep mostly to one axis, along [2 0 3]. Their component along it makes up 94% of their squared length, with each direction of k weighted by its splitting squared. Rashba's pattern makes up 48% of the spins' squared length, with the same weights.", "Spins at the conduction edge: the band's two branches lie within 1 meV of each other. Near Γ they part by 2αk, with a linear coefficient α of 0.06 eV Å along [0 1 0] and next to nothing across it. The spins keep mostly to one axis, roughly along [1 0 3]. Their component along it makes up 96% of their squared length, with each direction of k weighted by its splitting squared. Rashba's pattern makes up 46% of the spins' squared length, with the same weights.", "The remaining notes are on the crystal's structure and ground state.", "Another structure of this formula, one from the Materials Project in space group P-1, lies 13 meV per atom below the crystal."]}, "run_times": {"this_property": ["r²SCAN+SOC single point with band energies (20 atoms, 36 k-points, with a search for the band edges over many further k-points): 1.8 min on 16 vCPUs (AMD EPYC)."]}}